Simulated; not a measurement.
{"formula": "Sc2VTe4", "space_group": "Cm", "property": "piezoelectric response", "method": {"name": "r²SCAN+rVV10, from the Berry phases and stresses of strained cells, the Born charges and the vibrations at Γ, at 0 K, with those charges from Berry phases, and with the electronic permittivity in PBEsol+U (U = 2.4 eV on V), in its magnetic order and averaged over that order's domains", "program": "dft", "known_error": "In our tests of r²SCAN on three crystals like wurtzite, d₃₃ was 2 to 20% from the measured one, and a soft crystal's coefficients, or those whose electrons' and atoms' parts largely cancel, can be much further off; none of those tests was on a magnet."}, "notes": ["The coefficients are the independent ones of one structural domain, in Voigt's notation, with x along a and y in the plane of a and b. e is for a held strain, and d for a free crystal. Both change sign in the inverted crystal.", "The values leave out spin–orbit coupling.", "The remaining notes are on the crystal's structure and ground state.", "Without a U, the gap in r²SCAN+rVV10 of a compound with moments on an open d shell can be several times too narrow.", "With spin–orbit coupling a gap in r²SCAN+rVV10 is usually too narrow, so it needn't be nearer the real one than the gap without.", "r²SCAN+rVV10 can choose the wrong magnetic order, or give one to a crystal that really has none."], "caution": "Some of these results are doubtful; see the notes after them.", "values": {"largest_longitudinal_e_C_per_m2": null, "largest_longitudinal_d_pC_per_N": null, "largest_shear_d_pC_per_N": null, "size_of_hydrostatic_d_pC_per_N": null, "largest_longitudinal_g_mV_m_per_N": null, "largest_thickness_coupling_k2_percent": null, "largest_shear_thickness_coupling_k2_percent": null, "largest_clamped_film_e31f_C_per_m2": null, "largest_harvesting_figure_GPa": null, "e_C_per_m2": null, "d_pC_per_N": null}, "structure": {"cell": {"a": 14.959, "b": 4.059, "c": 7.108, "beta": 117.18}, "sites": [["Sc", "2a", 0, 0, 0], ["Sc", "2a", 0.2602, 0, 0.2872], ["V", "2a", 0.5125, 0, 0.5727], ["Te", "2a", 0.139, 0, 0.8323], ["Te", "2a", 0.3717, 0, 0.7386], ["Te", "2a", 0.6246, 0, 0.3267], ["Te", "2a", 0.8949, 0, 0.2702]], "relaxed_in": "r²SCAN+rVV10", "starting_structure": "a calculated one, made by putting other elements into a structure from the Materials Project or the Crystallography Open Database and relaxing it with the learned potential PET-OMat"}, "ground_state": {"method": "r²SCAN+rVV10", "program": "dft", "energy_above_hull_meV_per_atom": 11, "magnetic_order": "antiferromagnetic"}, "notes_on_the_results": {"notes": ["Perturbation theory here doesn't take r²SCAN with spin, so the electronic permittivity, on which k² and g rest in part, is PBEsol+U's. HSE06 gave no electronic permittivity. The response to a field didn't converge with the k-points of our usual mesh, and no finer one was run. So PBEsol stood in for HSE06, with a U of 2.4 eV on V. In our tests PBEsol+U's value was 8 to 34% above HSE06's in seven magnets, and 81% in one with a narrow gap, so it doesn't compare well with another crystal's in HSE06.", "The numbers that follow are only as calculated, and are too unsure to count as results. In PBEsol+U the least direct gap is only 0.30 eV, just under our limit of 0.3 eV, below which the response to a field may not be converged.", "Piezoelectric stress coefficients, with x along a and y in the plane of a and b: e₁₁ = 0.08, e₁₂ = −0.06, e₁₃ = −0.18, e₁₅ = −0.13, e₂₄ = −0.05, e₂₆ = 0.08, e₃₁ = 0.19, e₃₂ = 0.16, e₃₃ = −0.15 and e₃₅ = −0.25 C/m².", "Elastic constants, with the atoms free and no field: C₁₁ = 94.2, C₁₂ = 26.3, C₁₃ = 29.4, C₂₂ = 89.8, C₂₃ = 31.5, C₃₃ = 94.1, C₄₄ = 33.4, C₅₅ = 31.9, C₆₆ = 31.3, C₁₅ = −5.3, C₂₅ = 5.9, C₃₅ = 9.2 and C₄₆ = 5.7 GPa.", "The longitudinal e is largest in size along (x, y, z) = (0.49, 0.00, 0.87), at −0.36 C/m². Of that, −0.07 comes from the electrons with the atoms held, and −0.29 from the atoms' shifts, to which the vibration at 212 cm⁻¹ (70% Sc, 18% V and 12% Te, by kinetic energy) gives −0.16.", "A plate's most nearly longitudinal thickness vibration has a coupling k² of up to 0.6%, with the plate's normal along (x, y, z) = (0.50, 0.00, 0.87). Along it, the static permittivity with the cell held is 24.3, and the stiffness against stretching is 103 GPa. A shear thickness vibration's k² is up to 1.0%, with the normal along (x, y, z) = (−0.16, 0.00, 0.99). Its motion is along (x, y, z) = (1.00, 0.00, 0.01), with an e of 0.25 C/m² in size and a stiffness at zero field of 35.1 GPa. The static permittivity along that normal is 19.4.", "In a film that its substrate holds in the plane, the transverse coefficient e₃₁,f, which is the charge on its faces for a stretch in the plane, is up to 0.42 C/m² in size, with the film's normal along (x, y, z) = (0.43, 0.00, 0.90). With that normal, e₃₁,f is +0.42 C/m² for a stretch along (x, y, z) = (0.90, 0.00, −0.43), against +0.23 for one across that. Of the +0.42, +0.06 comes from the electrons with the atoms held, and +0.36 from the atoms' shifts, to which the vibration at 204 cm⁻¹ (59% Sc, 28% Te and 13% V, by kinetic energy) gives +0.19. The harvesting figure e₃₁,f²/ε is up to 0.84 GPa, with the normal along (x, y, z) = (0.42, 0.00, 0.91), where the film's relative permittivity is 24.0.", "In size, the largest longitudinal d is 5.1 pC/N, along (x, y, z) = (0.49, 0.00, 0.87). The largest voltage coefficient g of a plate with electrodes on its faces, which is d over the free crystal's permittivity, both along its normal, is 23.5 mV m/N, along (x, y, z) = (0.46, 0.00, 0.89). The largest shear coefficient of any cut is 7.5 pC/N in size, with the field along (x, y, z) = (−0.09, 0.00, 1.00), and the shear in a plane that contains the field. The hydrostatic coefficient, which is the polarisation that an equal pressure on all sides gives, is 2.1 pC/N in size.", "A comparison in PBEsol, with a U of 2.4 eV on V, without dispersion forces, on the crystal relaxed again, gave no result. In PBEsol+U the least direct gap is only 0.24 eV, under our limit of 0.3 eV, below which the response to a field may not be converged. That relaxation, and any run in PBEsol with phonons or Berry phases, count in this record's times, but not in its values."]}, "run_times": {"this_property": ["r²SCAN+rVV10 finite-difference Γ-point phonons with their ground state (14 atoms, 120 k-points, spin-polarised): 20 min on 16 vCPUs (AMD EPYC).", "r²SCAN+rVV10 single point with Berry-phase polarisation, 56 runs (14 atoms, spin-polarised): from 37 s (150 k-points) to 1.8 min (252 k-points) on 16 vCPUs, summing to 66 min.", "HSE06 single point (14 atoms, 3×3×3 k-mesh, spin-polarised): 66 s on 16 vCPUs (AMD EPYC).", "HSE06 DFPT permittivity and Born charges with their ground state (14 atoms, 3×3×3 k-mesh, spin-polarised): 64 min on 32 vCPUs (AMD EPYC).", "PBEsol+U single point, 6 runs (14 atoms, spin-polarised): from 13 s (18 k-points, light settings) to 39 s (36 k-points) on 4 vCPUs (AMD EPYC), summing to 2.1 min.", "PBEsol+U single point, 3 runs (14 atoms, spin-polarised): from 26 s to 35 s (both of those: 120 k-points) on 16 vCPUs (AMD EPYC), summing to 95 s.", "PBEsol+U search for the lowest filling of the orbitals, 3 runs (14 atoms, 8 k-points, spin-polarised, light settings): 8 to 16 s each on 4 vCPUs (AMD EPYC), summing to 33 s.", "PBEsol+U single point with band energies, 4 runs (14 atoms, 120 k-points, spin-polarised): from 43 s (bands at 59 k-points) to 70 s (bands at 203 k-points) on 16 vCPUs (AMD EPYC), summing to 3.5 min.", "PBEsol+U DFPT permittivity and Born charges with their ground state (14 atoms, 120 k-points, further k-points of its own for the field's response, spin-polarised): 23 min on 16 vCPUs (AMD EPYC).", "PBEsol+U relaxation (14 atoms, 48 k-points, spin-polarised, 5 steps): 33 s on 16 vCPUs (AMD EPYC).", "Together these used 65 vCPU-hours."]}}